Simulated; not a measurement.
{"formula": "CaAu2SnS4", "space_group": "I222", "property": "Mössbauer parameters", "of": {"nucleus": "197Au"}, "method": {"name": "r²SCAN+rVV10", "program": "dft", "known_error": "Those of linear gold(I) were 11 to 38% too small, and those of square-planar gold(III) up to 1.9 mm/s off, most of all where the measured one is near zero."}, "notes": ["Spin–orbit coupling is left out, which can move the gradients at and beside Au and Sn. In our tests it moved some heavy elements' by next to nothing, and Bi's in Bi₂Se₃ by over half.", "The remaining notes are on the crystal's structure and ground state.", "The gap in r²SCAN+rVV10 is typically 20 to 30% too narrow, by our tests."], "structure": {"cell": {"a": 6.436, "b": 7.096, "c": 8.528}, "sites": [["Ca", "2a", 0, 0, 0], ["Au", "4h", 0.5, 0.2819, 0], ["Sn", "2d", 0, 0.5, 0], ["S", "8k", 0.2091, 0.2891, 0.8404]], "relaxed_in": "r²SCAN+rVV10", "starting_structure": "a calculated one from the Alexandria database"}, "values": {"sites": {"Au": {"isomer_shift_mm_per_s": null, "quadrupole_splitting_mm_per_s": -5.27, "Vzz_1e21_V_per_m2": -49.7, "asymmetry": 0.04, "Vzz_axis": "towards a neighbouring S"}}}, "ground_state": {"method": "r²SCAN+rVV10", "program": "dft", "energy_above_hull_meV_per_atom": 90, "magnetic_order": "none"}, "notes_on_the_results": {"notes": ["The parameters are for atoms at rest. Velocities are for the γ ray of 77.3 keV. The splitting has the sign of eQVzz, for the ground level's tabulated quadrupole moment Q of +547 mb (Stone, IAEA, INDC(NDS)-0833, 2021).", "At Au the isomer shift comes out as +2.02 mm/s.", "By Löwdin's projections in the DFT code, Au's d orbitals hold 9.68 electrons, and dxy + dx²−y² − (dxz + dyz)/2 − dz² is +0.23, with z along the axis of Vzz. These counts move charge from anions to cations, so they compare only between sites with like neighbours, and to about 0.03 electron. A positive imbalance makes Vzz more positive, but uneven p orbitals, which aren't counted, often outweigh it.", "The isomer shift is against a source in Pt, from the density at the nucleus by a straight line that is fitted to the measured shifts of 12 sites. It misses those by nearly a fifth of their range, so the shift isn't given as a value."]}, "run_times": {"this_property": ["r²SCAN+rVV10 single point with electric field gradients (8 atoms, 192 k-points): 34 s on 4 vCPUs (Intel Xeon).", "r²SCAN+rVV10 single point (8 atoms, 192 k-points): 18 s on 4 vCPUs (AMD EPYC).", "Together these used 3.5 vCPU-minutes."]}}